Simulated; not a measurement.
{"formula": "CaMg2Bi2", "space_group": "P-3m1", "property": "point defect", "of": {"defect": "interstitial Bi"}, "method": {"name": "r²SCAN+rVV10 supercell at one k-point, searched from several starting structures in PBEsol, corrected for its size, and set against HSE06's band edges", "program": "VASP 6.6.1, with our DFT code for the band edges and the permittivity, and pydefect 0.10.1 for the correction", "known_error": "This sort of defect wasn't checked systematically, but donors' levels deeper than 0.1 eV were 0.4 eV from measured ones on average, and anion vacancies' 0.6 eV; formation energies were 0.5 eV off for Schottky and Frenkel pairs, nearly all in halides, and a like calculation of neutral oxygen vacancies was 0.8 eV off."}, "notes": ["Charges from +3 to −3 were calculated, in a supercell of 50 atoms whose images lie 11.2 Å apart. There, at one mean-value k-point, away from Γ, VASP relaxed 26 defect structures with PBEsol, and then, with r²SCAN+rVV10, the best at each charge that the defect held. A relaxation stops, often at its first step in the second functional, once it is predicted to gain under 4 meV more in the first or 8 meV in the second, and that gain is counted. One that runs out of steps may have up to 50 meV left. The size correction (after Kumagai and Oba) uses a static permittivity of 16.1 to 18.0 by axis.", "The remaining notes are on the crystal's structure and ground state.", "The ground state's two gaps alone don't show whether spin–orbit coupling has inverted the bands.", "Without spin–orbit coupling, the gap in r²SCAN+rVV10 of a compound of Pb, Bi or Po can be far wider than the real one, as it is in PbTe and Bi₂Te₃.", "With spin–orbit coupling a gap in r²SCAN+rVV10 is usually too narrow, unless the bands are inverted, so it needn't be nearer the real one than the gap without."], "caution": "Some of these results are doubtful; see the notes after them.", "structure": {"cell": {"a": 4.735, "c": 7.652}, "sites": [["Ca", "1a", 0, 0, 0], ["Mg", "2d", "1/3", "2/3", 0.3715], ["Bi", "2d", "1/3", "2/3", 0.7591]], "relaxed_in": "r²SCAN+rVV10", "starting_structure": "a measured one from the Crystallography Open Database"}, "values": {"host_band_gap_eV": 1.12, "stable_charges": [3, 2, 1, -1], "further_charges_may_be_stable": true, "transition_levels": [{"charges": "+3/+2", "above_valence_band_eV": 0.08, "below_conduction_band_eV": 1.04}, {"charges": "+2/+1", "above_valence_band_eV": 0.23, "below_conduction_band_eV": 0.89}, {"charges": "+1/-1", "above_valence_band_eV": 0.5, "below_conduction_band_eV": 0.61}], "formation_energy_with_fermi_level_at_valence_band_top_eV": {"+3": 2.03, "+2": 2.11, "+1": 2.33, "-1": 3.34, "-2": 4.8, "-3": 6.16}, "formation_energy_with_fermi_level_in_mid_gap_eV": 2.78, "growth_for_these_energies": {"favours_the_defect": "most", "chemical_potentials_from_elements_at_0_K_eV": {"Bi": 0.0}, "in_equilibrium_with": ["elemental Bi"]}, "opposite_growth": {"chemical_potentials_from_elements_at_0_K_eV": {"Bi": -1.24}, "in_equilibrium_with": ["elemental Mg", "solid Ca₂MgBi₂ from OQMD"], "adds_to_formation_energy_eV": 1.24}, "unpaired_electrons": {"+3": 0, "+2": 1, "+1": 0, "-1": 0}}, "ground_state": {"method": "r²SCAN+rVV10", "program": "our DFT code", "energy_above_hull_meV_per_atom": 0, "magnetic_order": "none"}, "notes_on_the_results": {"notes": ["Aligned by the mean electrostatic potential, HSE06's valence-band top lies 0.13 eV below r²SCAN+rVV10's, and its conduction-band bottom 0.01 eV below r²SCAN+rVV10's, whose gap is 1.00 eV with the supercell's settings. These values leave out spin–orbit coupling, which narrows the ground state's gap by 0.58 eV. Unless it is said below, a deep level stays put while those edges move, so its depth changes by that edge's shift.", "The level (+1/−1) takes more than one electron at once, but there the charge 0 lies 0.08 eV higher with its hole self-trapped (and its self-interaction taken out), so near that a negative U isn't shown.", "At a charge of −1, it has 3 Mg at 2.73 Å, 1 Bi at 2.93 Å and 1 Ca at 3.09 Å, and one Bi atom has moved 1.1 Å away from it. At a charge of +1, it has 6 Mg at 3.03 to 3.11 Å, 4 Bi at 3.32 to 3.35 Å and 2 Ca at 3.79 Å. At a charge of +2, with one unpaired electron and 78% of the atoms' spin on three Bi, it has 6 Mg at 3.09 to 3.14 Å, 6 Bi at 3.34 to 3.56 Å and 2 Ca at 3.85 Å. At a charge of +3, it has 6 Mg at 3.16 Å, 6 Bi at 3.34 to 3.39 Å and 2 Ca at 3.89 Å.", "At a charge of −3 it or the atoms near it can rearrange, but the best such structure that was found misses being stable by 0.58 eV where it comes nearest: it has 6 Mg at 2.76 to 3.06 Å and 1 Ca at 3.11 Å.", "The following capture's numbers are only for information, and aren't settled, since one of its two states is never stable. At a charge of 0 the defect can capture an electron from the conduction-band bottom, which frees 0.69 eV. The atoms then move, by 15.8 amu^½ Å in mass-weighted distance, and give 0.38 eV to phonons, so the emission peaks at 0.31 eV. By the forces that set off that motion, the phonons' mean energy is 11 meV, and so the Huang–Rhys factor is 36. That makes the band 0.15 eV wide at half its height in the cold, and 0.33 eV at 300 K. The two states' parabolas cross 0.06 eV up, which is the classical barrier to capture without light. Any error in HSE06's gap passes into these energies. This capture is at the level (0/−1), 0.42 eV above the valence-band top and 0.69 eV below the conduction-band bottom. That isn't among the levels above, since the state at a charge of 0 misses being stable by 0.08 eV where it comes nearest. In that state the hole traps itself. It is shared by two Bi, which close from 4.03 to 3.67 Å and hold 32% and 16% of its orbital.", "That near the valence-band top, and at so high a charge, (+3/+2) and (+2/+1) may not lie in the gap at all, given the error of the correction for the cell's size. The search stops at a charge of +3, though the defect has more electrons to lose. So a level may be missing, and the formation energy too high where the Fermi level is low.", "With the Fermi level at the valence-band top, the formation energy is 2.92 eV at a charge of 0. By these runs that charge is never stable.", "The size correction reaches 1.6 eV, so the energy at a charge of +3 is less sure. The level (+3/+2) lies inside r²SCAN's own valence band, and would leave the gap if it moved with that edge to HSE06's. The charge +2 is stable by only 0.07 eV, which is within this method's error, so it may not be stable at all. Each charge's spin was chosen in PBEsol, at a k-point that splits degenerate levels, so a higher one may be the true one. Only its likeliest places were calculated, so a lower one may have been missed. Only the nearest neighbours are listed, so longer bonds may be left out."]}, "run_times": {"this_property": ["Our DFT code, r²SCAN single point, 2 runs (5 atoms): 6 s (75 k-points) and 9 s (288 k-points) on 4 vCPUs (Intel Xeon).", "Our DFT code, r²SCAN single point with band energies, 3 runs (5 atoms): from 6 s (75 k-points, bands at 25 k-points) to 10 s (75 k-points, bands at 68 k-points) on 4 vCPUs, summing to 22 s.", "Our DFT code, HSE06 single point (5 atoms, 144 k-points): 21 s on 16 vCPUs (AMD EPYC).", "Our DFT code, r²SCAN DFPT Γ-point phonons, permittivity and Born charges with their ground state (5 atoms, 196 k-points, further k-points of its own for the field's response): 39 s on 16 vCPUs (AMD EPYC).", "pydefect, finite-size charge corrections, 35 runs: 2 to 4 s each on 4 vCPUs, summing to 99 s.", "Its runs, timed or not, include those on the perfect crystal, and any on an element, but not those behind its hull of competing phases."]}}